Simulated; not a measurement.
{"formula": "Rb2O", "space_group": "Fm-3m", "property": "the cohesive energy", "method": {"name": "diffusion Monte Carlo on cohesion, starting from the crystal as relaxed in r²SCAN+rVV10", "program": "QMCPACK 4.4.0; Quantum ESPRESSO 7.5", "as_run": ["QMCPACK calculated the energy by diffusion Monte Carlo, with the nodes of LDA's orbitals, for the structure that r²SCAN+rVV10 relaxed, and moved no atom."], "by_quantity": ["cohesive energy: diffusion Monte Carlo"], "in_general": "Fixed-node diffusion Monte Carlo on LDA's orbitals with ccECP pseudopotentials, extrapolated from two supercells and two time steps, without vibrations or spin–orbit coupling. In our tests this set-up missed twelve simple crystals' measurements without zero-point energy (Goldzak et al., 2022) by 0.05 eV per atom on average and 0.12 at most. r²SCAN's average was 0.06. This set-up missed some compounds of Ti or later groups' metals by up to 0.8. Quantum ESPRESSO gives the crystal's orbitals and size corrections, and QMCPACK its energy. The free atoms are QMCPACK's on PySCF's orbitals, or PySCF's alone for H, Li, Be, Na and Mg. Our own scripts extrapolate the energies.", "caveats": ["The error is that of the walks' statistics and of the extrapolation from two supercells to an endless crystal, with an allowance for the fixed nodes and the pseudopotentials. That allowance, 0.06 eV per atom, mostly cancels between two forms of one formula. But a run scatters by about 0.02, or about its statistical error where that is larger, and such scatter doesn't cancel."]}, "notes": ["QMCPACK calculated the energy by diffusion Monte Carlo, with the nodes of LDA's orbitals, for the structure that r²SCAN+rVV10 relaxed, and moved no atom.", "The error is that of the walks' statistics and of the extrapolation from two supercells to an endless crystal, with an allowance for the fixed nodes and the pseudopotentials. That allowance, 0.06 eV per atom, mostly cancels between two forms of one formula. But a run scatters by about 0.02, or about its statistical error where that is larger, and such scatter doesn't cancel. The statistical error is a chosen aim, which longer walks would lower."], "structure": {"cell": {"a": 6.691}, "sites": [["Rb", "8c", 0.25, 0.25, 0.25], ["O", "4a", 0, 0, 0]], "relaxed_in": "r²SCAN+rVV10", "starting_structure": "a measured one from the Crystallography Open Database"}, "values": {"cohesive_energy_by_diffusion_Monte_Carlo_in_eV_per_atom": 2.54, "correction_by_diffusion_Monte_Carlo_to_the_cohesive_energy_in_eV_per_atom": -0.09}, "notes_on_the_results": {"notes": ["Cohesive energy by diffusion Monte Carlo: 2.54 ± 0.09 eV per atom, from free atoms with the same pseudopotentials, without zero-point motion.", "r²SCAN+rVV10 itself gives 2.63 eV per atom, so the correction by diffusion Monte Carlo is −0.09 ± 0.09.", "The walks were in supercells of 9 and 36 atoms at a time step of 0.025 Ha⁻¹, and in the smaller at 0.05 too. Their cohesive energies were first corrected in LDA, by −0.128 and +0.002 eV per atom for their k-points, and by −0.648 and −0.162 for their size, after Kwee, Zhang and Krakauer (2008). The extrapolation to an endless crystal then changes the larger's by +0.051, and that to no time step by −0.048. The walks' statistics alone give an error of 0.023."], "on_the_method": {"uncertainty_of_the_calculation": {"cohesive energy": "0.09 eV per atom"}}}, "run_times": {"this_calculation": ["Quantum ESPRESSO, LDA ground states without and with the KZK finite-size correction (3 atoms, 6×6×6 k-mesh, 420 Ry cutoff): 49 s on 16 vCPUs (Intel Xeon)."]}}